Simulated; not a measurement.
{"formula": "Sc5AlSn3", "space_group": "P6_3/mcm", "property": "altermagnetism and spin splitting", "method": {"name": "r²SCAN", "program": "dft", "known_error": "Its classing of a given order agreed with a second analysis for all 137 antiferromagnets in our tests, so it is as sure as the calculated order and structure."}, "notes": ["The values leave out spin–orbit coupling."], "caution": "The crystal's structure or ground state is in some doubt; see the notes after the results.", "structure": {"cell": {"a": 8.675, "c": 6.093}, "sites": [["Sc", "4d", "1/3", "2/3", 0], ["Sc", "6g", 0.2696, 0, 0.25], ["Al", "2b", 0, 0, 0], ["Sn", "6g", 0.6176, 0, 0.25]], "relaxed_in": "r²SCAN", "starting_structure": "a calculated one from the Open Quantum Materials Database"}, "values": {"is_altermagnet": false, "largest_spin_moment_within_a_sphere_μB": 0.2}, "ground_state": {"method": "r²SCAN", "program": "dft", "energy_above_hull_meV_per_atom": 52, "magnetic_order": "antiferromagnetic", "kind_of_order_is_decided_in_this_method": false}, "notes_on_the_results": {"notes": ["In the calculated order, spins are parallel out to 3.05 Å, and opposed in all of the Sc1–Sc1 pairs at 5.01 Å and in all at 5.86 Å. An element's sites are numbered as they come in the structure. The real crystal's pattern can be another.", "It isn't an altermagnet, since an inversion takes one spin's atoms to the other's, which makes the two spins' bands the same at every k-point. None of the orders that were searched is one.", "The remaining notes are on the crystal's structure and ground state.", "The magnetic order is undecided, since the lowest states are too close to rank with confidence. DFT often gives a metal weak moments that the real one lacks, so this one's may not be real."]}}